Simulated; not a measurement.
{"formula": "Nb2AlC", "space_group": "P6_3/mmc", "property": "the optical frequencies, with the atoms that move in each", "method": {"name": "lattice dynamics at Γ, starting from the crystal as relaxed in MS2", "program": "VASP 6.6.1", "run_in": "MS2", "as_run": ["VASP calculated the vibrations at Γ from displacements in MS2, for the relaxed crystal."], "in_general": "The harmonic frequencies at the zone centre of the primitive cell are calculated in the ground state's own method and magnetic order, for a metal or an insulator. They leave out the longitudinal shift, anharmonicity and the rest of the zone, so they can't show that a crystal is stable. Against 15 or more crystals' measurements, r²SCAN's and HSE06's highest frequency was typically 2 or 3% off, more if soft. Our DFT code gives the force constants, or VASP the forces on displaced atoms, from which our own scripts take them. The scripts impose the crystal's symmetry and the acoustic sum rule, and find the modes."}, "notes": ["VASP calculated the vibrations at Γ from displacements in MS2, for the relaxed crystal."], "structure": {"cell": {"a": 3.101, "c": 13.877}, "sites": [["Nb", "4f", "1/3", "2/3", 0.5894], ["Al", "2c", "1/3", "2/3", 0.25], ["C", "2a", 0, 0, 0]], "relaxed_in": "MS2", "starting_structure": "a calculated one from the Materials Project"}, "values": {"lowest_optical_vibration_at_Γ_in_cm⁻¹": 86, "highest_vibration_at_Γ_without_the_longitudinal_shift_in_cm⁻¹": 651}, "notes_on_the_results": {"notes": ["Optical vibrations at Γ in cm⁻¹, each with the element that has the largest share of its kinetic energy: 86 (×2, 94% Nb), 126 (94% Nb), 148 (×2, 51% Al), 181 (×2, 100% Nb), 186 (×2, 88% Al), 198 (×2, 51% Nb), 218 (79% Nb), 252 (100% Nb), 345 (79% Al), 354 (88% Al), 631 (94% C), 633 (94% C), 651 (×2, 94% C), 651 (×2, 94% C).", "Each element's frequency in cm⁻¹, if one of its atoms moved in every primitive cell, all in step, with the other atoms held, as a root mean square over sites and directions: Nb 192, Al 237 and C 627. That leaves out the forces between an atom and its own copies, the nearest 3.1 Å away, so an atom that moved alone could be far faster. The root mean square of all the frequencies at Γ, with the three acoustic ones as zero, is 362 cm⁻¹."]}, "run_times": {"this_calculation": ["VASP, MS2 forces in one displaced cell for Γ phonons, 5 runs (8 atoms, 1,024 k-points): 5.0 to 17 min each on 16 vCPUs (AMD EPYC), summing to 53 min."]}}